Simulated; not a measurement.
{"formula": "Ru2MnGe", "space_group": "Fm-3m", "property": "relaxed structure and ground state", "method": {"name": "HSEsol", "program": "dft", "in_general": "The crystal is relaxed with density functional theory in a plane-wave PAW code, using HSEsol, a hybrid of PBEsol with a quarter of exact exchange at short range, with spin. DFT starts from a learned potential's guess (PET-MAD or PET-OMat) where that lies near the starting structure, and from the starting structure too where the guess goes far. A few collinear magnetic orders are tried wherever a moment survives, and the relaxation keeps the starting symmetry unless such an order lowers it. All this is at 0 K, for perfectly ordered crystals, without zero-point energy, spin–orbit coupling, a Hubbard U or long-range dispersion forces. Here r²SCAN relaxes each crystal first and searches its magnetic orders. HSEsol then relaxes it again on a coarser k-mesh, and its energy is corrected to the usual mesh by the change that r²SCAN shows between the two. In HSE06, where we tested it, that leaves an error of about 2 meV per atom in an insulator, and up to 20 in a metal. Where both functionals give a crystal no moments and a gap of over 0.15 eV, and r²SCAN shows that the coarser mesh displaces its structure, that is corrected in the same way.", "caveats": ["In a magnetic alloy or element, HSEsol has several states of the d orbitals, and one of lower symmetry may lie below this one. In our tests in HSE06 one did in four of eight such metals, by 0.04 to 0.21 eV per atom. Opposed spins can themselves lower the symmetry and reach such a state, so the difference between the two orders may be off by as much.", "HSEsol keeps HSE06's screening length, which HSE06's authors chose partly by its agreement with 13 solids' measured band gaps."]}, "notes": ["In a magnetic alloy or element, HSEsol has several states of the d orbitals, and one of lower symmetry may lie below this one. In our tests in HSE06 one did in four of eight such metals, by 0.04 to 0.21 eV per atom. Opposed spins can themselves lower the symmetry and reach such a state, so the difference between the two orders may be off by as much.", "HSEsol began from r²SCAN's result, and ran on a coarser k-mesh. Its energy is corrected to the usual mesh by the change that r²SCAN shows between the two, which in a metal leaves it uncertain by 5 to 20 meV per atom."], "structure": {"cell": {"a": 5.927}, "sites": [["Ru", "8c", 0.25, 0.25, 0.25], ["Mn", "4a", 0, 0, 0], ["Ge", "4b", 0.5, 0.5, 0.5]], "relaxed_in": "HSEsol", "starting_structure": "a calculated one from the Materials Cloud three-dimensional crystals database, as copied in the data set Massive Atomic Diversity", "before_relaxation": {"space_group": "Fm-3m", "cell": {"a": 5.924}, "sites": [["Ru", "8c", 0.25, 0.25, 0.25], ["Mn", "4a", 0, 0, 0], ["Ge", "4b", 0.5, 0.5, 0.5]]}}, "values": {"volume_Å3_per_atom": 13.02, "density_g_per_cm3": 10.52, "formation_energy_eV_per_atom": -0.455, "band_gap_eV": 0.0, "magnetic_order": "antiferromagnetic", "net_spin_moment_μB_per_formula_unit": 0.0, "largest_atomic_spin_moment_μB": 3.7}, "notes_on_the_results": {"notes": ["Relaxed Ru₂MnGe: space group Fm-3m, 4 atoms in the primitive cell, 13.02 Å³ per atom, 10.52 g/cm³", "Neighbours: Ru has 4 Mn at 2.57 Å, 4 Ge at 2.57 Å and 6 Ru at 2.96 Å. Mn has 8 Ru at 2.57 Å and 6 Ge at 2.96 Å. Ge has 8 Ru at 2.57 Å and 6 Mn at 2.96 Å.", "Formation energy: −0.455 eV per atom, from hcp Ru (space group P6_3/mmc), antiferromagnetic δ-Mn (space group Im-3m, not its usual form) and Ge (space group Fd-3m).", "Magnetism: antiferromagnetic, with no net moment. Spins are opposed in half of the Mn–Mn pairs at 4.19 Å and in all at 5.93 Å. The spins form alternating (111) layers, 3.4 Å apart. The moments within atomic spheres, whose radii are about 0.4 of each atom's shortest bond and so grow with it, are Mn ±3.70 μB. r²SCAN searched the magnetic orders from four collinear starts, and its best with opposed spins was then relaxed in HSEsol, as were parallel spins. In HSEsol it lies 158 meV per Mn below them, give or take 80 on these k-meshes. In r²SCAN itself, the best order with opposed spins lies 77 meV per Mn below parallel spins.", "r²SCAN had relaxed the crystal to 13.31 Å³ per atom.", "Band gap (HSEsol): none, so it is a metal."]}, "run_times": {"this_calculation": ["r²SCAN single point, 12 runs (spin-polarised): from 3 s (4 atoms, 6×6×6 k-mesh) to 16 s (8 atoms, 864 k-points) on 4 vCPUs (AMD EPYC), summing to 93 s.", "r²SCAN relaxation (4 atoms, 9×9×9 k-mesh, spin-polarised, 4 steps): 8 s on 4 vCPUs (AMD EPYC).", "r²SCAN relaxation, 2 runs (spin-polarised, 5 steps): 9 s (4 atoms, 16×16×16 k-mesh) and 10 s (8 atoms, 392 k-points) on 16 vCPUs (AMD EPYC).", "HSEsol single point, 4 runs (spin-polarised): from 40 s (4 atoms, 8×8×8 k-mesh) to 4.0 min (8 atoms, 256 k-points) on 16 vCPUs, summing to 8.7 min.", "HSEsol relaxation, 2 runs (spin-polarised): 3.2 min (4 atoms, 8×8×8 k-mesh, 4 steps) and 12 min (8 atoms, 256 k-points, 5 steps) on 16 vCPUs.", "Together these used 6.6 vCPU-hours."]}}